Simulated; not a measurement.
{"formula": "LiSrTa2O6(OH)", "space_group": "Ama2", "property": "electric field gradients and quadrupole couplings", "method": {"name": "r²SCAN", "program": "dft", "known_error": "In our tests on 74 crystals, 83 quadrupole couplings of various elements lay typically 10% from the measured ones, and within 25% four times in five, though small ones can be far off."}, "notes": ["The gradients are for atoms at rest. Vzz is the tensor's principal value of largest size. A coupling is the size of eQVzz/h, for the isotope's tabulated quadrupole moment Q (Stone, IAEA, INDC(NDS)-0833, 2021). A site's number counts its element's sites in the structure's order.", "Spin–orbit coupling is left out, which can move the gradients at and beside Ta. In our tests it moved some heavy elements' by next to nothing, and Bi's in Bi₂Se₃ by over half.", "Our tests had no ²H. Where water or a CH₃, NH₃ or NH₄ group turns, a measured coupling is an average, and can be far smaller.", "The remaining notes are on the crystal's structure and ground state.", "The gap in r²SCAN is typically 20 to 30% too narrow, by our tests."], "structure": {"cell": {"a": 5.562, "b": 5.531, "c": 18.736}, "sites": [["Li", "4a", 0, 0, 0], ["Sr", "4b", 0.25, 0.2483, 0.2437], ["Ta", "4b", 0.25, 0.2489, 0.6316], ["Ta", "4b", 0.25, 0.2478, 0.8587], ["O", "4a", 0, 0, 0.1239], ["O", "4a", 0, 0, 0.346], ["O", "4a", 0, 0, 0.6433], ["O", "4a", 0, 0, 0.8323], ["O", "4b", 0.25, 0.2054, 0.9539], ["O", "4b", 0.25, 0.2311, 0.5242], ["O", "4b", 0.25, 0.2863, 0.7351], ["H", "4b", 0.25, 0.0777, 0.4992]], "relaxed_in": "r²SCAN", "starting_structure": "a calculated one from the Materials Cloud three-dimensional crystals database, as copied in the data set Massive Atomic Diversity"}, "values": {"sites": {"Li": {"Vzz_1e21_V_per_m2": 0.169, "asymmetry": 0.4, "Vzz_axis": "along c", "isotope": "7Li", "quadrupole_coupling_size_MHz": 0.163, "highest_NQR_line_MHz": 0.084}, "Sr": {"Vzz_1e21_V_per_m2": -1.88, "asymmetry": 0.4, "isotope": "87Sr", "quadrupole_coupling_size_MHz": 13.9, "highest_NQR_line_MHz": 2.29}, "Ta1": {"Vzz_1e21_V_per_m2": 3.97, "asymmetry": 0.76, "isotope": "181Ta", "quadrupole_coupling_size_MHz": 304, "highest_NQR_line_MHz": 61.2}, "Ta2": {"Vzz_1e21_V_per_m2": 6.87, "asymmetry": 0.57, "isotope": "181Ta", "quadrupole_coupling_size_MHz": 527, "highest_NQR_line_MHz": 109}, "O1": {"Vzz_1e21_V_per_m2": 1.27, "asymmetry": 0.78, "isotope": "17O", "quadrupole_coupling_size_MHz": 0.785, "highest_NQR_line_MHz": 0.215}, "O2": {"Vzz_1e21_V_per_m2": 3.3, "asymmetry": 0.42, "isotope": "17O", "quadrupole_coupling_size_MHz": 2.04, "highest_NQR_line_MHz": 0.593}, "O3": {"Vzz_1e21_V_per_m2": 1.47, "asymmetry": 0.19, "isotope": "17O", "quadrupole_coupling_size_MHz": 0.911, "highest_NQR_line_MHz": 0.271}, "O4": {"Vzz_1e21_V_per_m2": 3.75, "asymmetry": 0.37, "isotope": "17O", "quadrupole_coupling_size_MHz": 2.32, "highest_NQR_line_MHz": 0.678}, "O5": {"Vzz_1e21_V_per_m2": -2.37, "asymmetry": 0.28, "isotope": "17O", "quadrupole_coupling_size_MHz": 1.46, "highest_NQR_line_MHz": 0.432}, "O6": {"Vzz_1e21_V_per_m2": 12.0, "asymmetry": 0.15, "isotope": "17O", "quadrupole_coupling_size_MHz": 7.44, "highest_NQR_line_MHz": 2.22}, "O7": {"Vzz_1e21_V_per_m2": 1.33, "asymmetry": 0.36, "isotope": "17O", "quadrupole_coupling_size_MHz": 0.825, "highest_NQR_line_MHz": 0.241}, "H": {"Vzz_1e21_V_per_m2": 4.12, "asymmetry": 0.02, "isotope": "2H", "quadrupole_coupling_size_MHz": 0.285, "highest_NQR_line_MHz": 0.215}}}, "ground_state": {"method": "r²SCAN", "program": "dft", "energy_above_hull_meV_per_atom": 19, "magnetic_order": "none"}, "run_times": {"this_property": ["r²SCAN single point with electric field gradients (24 atoms, 189 k-points): 14 s on 16 vCPUs (AMD EPYC)."]}}